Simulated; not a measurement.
{"formula": "C13H13OP", "space_group": "Pc", "property": "spin–orbit splittings at the band edges", "method": {"name": "r²SCAN with spin–orbit coupling", "program": "dft", "known_error": "In our tests on 11 semiconductors with no atom heavier than tellurium, r²SCAN's split-off energies were typically 5% under the measured ones (in Carrier and Wei, arXiv:cond-mat/0403409), while its gaps are usually too narrow, and its spin splittings have had only one test against measurement (Sakano et al., arXiv:1205.3005)."}, "notes": ["The bands, and so the gap, were made self-consistent with spin–orbit coupling, with no atom moved.", "Coordinates of k are in the reciprocal axes of the conventional cell.", "The remaining notes are on the crystal's structure and ground state.", "In a crystal of molecules, the gap in r²SCAN+rVV10 was typically 35 to 45% narrower than by G₀W₀ in our tests."], "structure": {"cell": {"a": 12.771, "b": 5.603, "c": 7.744, "beta": 108.87}, "sites": [["C", "2a", 0, 0.02, 0], ["C", "2a", 0.0185, 0.4025, 0.8701], ["C", "2a", 0.0638, 0.1846, 0.9437], ["C", "2a", 0.278, 0.2756, 0.6867], ["C", "2a", 0.3302, 0.446, 0.6124], ["C", "2a", 0.335, 0.0709, 0.7664], ["C", "2a", 0.4392, 0.414, 0.6188], ["C", "2a", 0.4441, 0.0386, 0.7725], ["C", "2a", 0.4974, 0.21, 0.7], ["C", "2a", 0.6164, 0.1774, 0.7138], ["C", "2a", 0.8454, 0.2899, 0.9105], ["C", "2a", 0.8908, 0.0709, 0.9834], ["C", "2a", 0.9093, 0.4552, 0.8541], ["H", "2a", 0.035, 0.1497, 0.5565], ["H", "2a", 0.0677, 0.4681, 0.3256], ["H", "2a", 0.1488, 0.1404, 0.9569], ["H", "2a", 0.1934, 0.3046, 0.6833], ["H", "2a", 0.2867, 0.3939, 0.0505], ["H", "2a", 0.2955, 0.0642, 0.3249], ["H", "2a", 0.4793, 0.4516, 0.0609], ["H", "2a", 0.4882, 0.1225, 0.3318], ["H", "2a", 0.6326, 0.2276, 0.5878], ["H", "2a", 0.6435, -0.0069, 0.7493], ["H", "2a", 0.6919, 0.2747, 0.0528], ["H", "2a", 0.8412, 0.0597, 0.5263], ["H", "2a", 0.8737, 0.3739, 0.3004], ["P", "2a", 0.7051, 0.3661, 0.8906], ["O", "2a", 0.6828, 0.3721, 0.3656]], "relaxed_in": "r²SCAN+rVV10", "starting_structure": "a measured one from the Crystallography Open Database"}, "values": {"r²SCAN_gap_without_the_coupling_eV": 3.88, "r²SCAN_gap_with_the_coupling_eV": 3.88, "valence_top_at": "near k = (0.4, 0.5, −0.46)", "conduction_bottom_at": "zone-boundary point k = (0.5, 0, 0)", "valence_spin_splitting_meV": 1, "conduction_spin_splitting_meV": 0, "conduction_spin_splitting_coefficient_α_eV_Å": "under 0.05"}, "ground_state": {"method": "r²SCAN+rVV10", "program": "dft", "energy_above_hull_meV_per_atom": 141, "magnetic_order": "none"}, "notes_on_the_results": {"notes": ["Without the coupling, neither edge is a threefold level that lies clear of the other bands, so no split-off energy is given.", "Spins at the valence edge: the band's two branches lie 1.1 meV apart. The edge lies 0.054 Å⁻¹ from the zone-boundary point k = (0.5, 0.5, −0.5), where time reversal makes them meet, and 4.0 meV higher than the band there. That is more than the splitting, so the edge has been moved by something else, and no linear coefficient describes it.", "Spins at the conduction edge: the band's two branches lie within 1 meV of each other. Near the zone-boundary point k = (0.5, 0, 0) they have no splitting that is linear in k, or one with a coefficient under 0.05 eV Å.", "The remaining notes are on the crystal's structure and ground state.", "Its volume ends 8% smaller than in the measured structure from which it began. The calculation leaves out thermal and zero-point expansion."]}, "run_times": {"this_property": ["r²SCAN single point, 2 runs (56 atoms): 8 s (18 k-points) and 18 s (80 k-points) on 16 vCPUs (AMD EPYC).", "r²SCAN single point with band energies, 4 runs (56 atoms, 18 k-points): from 11 s (bands at 10 k-points) to 19 s (bands at 37 k-points) on 16 vCPUs, summing to 61 s.", "r²SCAN+SOC single point with band energies (56 atoms, 18 k-points, with a search for the band edges over many further k-points): 2.0 min on 16 vCPUs (AMD EPYC).", "Together these used 55 vCPU-minutes."]}}